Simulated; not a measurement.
{"formula": "C18H14N2O6", "space_group": "P-1", "property": "relaxed structure and formation energy", "method": {"name": "r²SCAN+rVV10", "program": "dft", "known_error": "On molecular and organic crystals with hydrogen in our tests, none with a Hubbard U, it put 14 formation energies 0.1 eV per atom below their measured enthalpies, and made volumes 5% too small, on average. Its competing phases and elements may have used any of our builds. Put on one zero, their energies agreed within 0.13 meV per atom in nine of ten, but about one magnetic run in fifty ended in another state."}, "notes": ["The hull is built from a list of measured and predicted phases of these elements, in the same method. Most of those were relaxed by a learned potential and then loosely by DFT, which in a few left the potential's cell as it was.", "The formation energy leaves out zero-point energy, which matters with so much hydrogen.", "The cohesive energy is relative to free atoms, and not to free molecules.", "An organic compound can lie far above the hull and still keep, since its bonds change only over high barriers.", "The groups are judged by their atoms' distances, and leave out bonds to metals.", "A label such as C1 counts that element's sites, in the structure's order.", "The formation energy is relative to graphite, H₂ molecules, O₂ molecules and N₂ molecules.", "Our list of phases has no other structure of this formula, so none was compared."], "caution": "Some of these results are doubtful; see the notes after them.", "values": {"formation_energy_eV_per_atom": -0.187, "energy_above_hull_meV_per_atom": 337, "cohesive_energy_eV_per_atom": 5.14, "band_gap_eV": 1.43, "gap_is_direct": true, "least_direct_gap_eV": 1.43, "density_g_per_cm3": 1.57, "volume_Å3_per_atom": 9.35, "magnetic_order": "none", "covalent_groups_of_non_metals_per_formula_unit": {"C18H14N2O6": 1}, "dimensions_of_bonding": 0, "is_polar": false, "nearest_neighbours_Å": {"C–H": 1.08, "C–O": 1.21, "O–N": 1.23, "C–N": 1.29, "C–C": 1.35}, "neighbours": {"C1, C2, C3, C5, C7, C13, C17 and C18": "1 H at 1.08 to 1.09 Å and 2 C at 1.35 to 1.45 Å (C–C–C 119 to 126°)", "C4": "1 N at 1.29 Å, 1 O at 1.37 Å and 1 C at 1.44 Å", "C6 and C12": "1 N at 1.38 to 1.45 Å and 2 C at 1.39 to 1.41 Å", "C8 and C11": "3 C at 1.40 to 1.45 Å", "C9 and C15": "3 H at 1.09 Å and 1 O at 1.43 Å", "C10 and C14": "1 O at 1.34 to 1.35 Å and 2 C at 1.38 to 1.43 Å", "C16": "2 O at 1.21 and 1.38 Å and 1 C at 1.44 Å", "H1, H2, H3, H4, H5, H6, H7, H8, H9, H10, H11, H12, H13 and H14": "1 C at 1.08 to 1.09 Å", "O1, O2 and O6": "2 C at 1.34 to 1.43 Å (117 to 122° apart)", "O3 and O4": "1 N at 1.23 Å", "O5": "1 C at 1.21 Å", "N1": "2 C at 1.29 and 1.38 Å (118° apart)", "N2": "2 O at 1.23 Å (123° apart) and 1 C at 1.45 Å"}, "lowest_mixture_of_other_formulas": [{"formula": "(NH4)2CO3·H2O", "space_group": "Pnma", "share_of_atoms": 0.425, "formation_energy_eV_per_atom": -0.855, "structure_is_from": "OQMD"}, {"formula": "C", "share_of_atoms": 0.425}, {"formula": "H2O", "space_group": "R-3", "share_of_atoms": 0.15, "formation_energy_eV_per_atom": -1.067, "structure_is_from": "the Materials Project"}], "energy_above_that_mixture_meV_per_atom": 337}, "structure": {"cell": {"a": 6.587, "b": 7.043, "c": 16.728, "alpha": 93.45, "beta": 97.96, "gamma": 102.07}, "sites": [["C", "2i", 0.0007, 0.0881, 0.3316], ["C", "2i", 0.0038, 0.213, 0.4706], ["C", "2i", 0.014, 0.4654, 0.1918], ["C", "2i", 0.0439, 0.6624, 0.3951], ["C", "2i", 0.0809, 0.3208, 0.5419], ["C", "2i", 0.095, 0.5674, 0.2679], ["C", "2i", 0.0946, 0.0656, 0.264], ["C", "2i", 0.1177, 0.1895, 0.4041], ["C", "2i", 0.1277, 0.7501, 0.9582], ["C", "2i", 0.1411, 0.4652, 0.1324], ["C", "2i", 0.3075, 0.6664, 0.2834], ["C", "2i", 0.3089, 0.1425, 0.269], ["C", "2i", 0.3347, 0.2634, 0.4073], ["C", "2i", 0.354, 0.5726, 0.1476], ["C", "2i", 0.3545, 0.2796, 0.9122], ["C", "2i", 0.392, 0.7649, 0.3626], ["C", "2i", 0.4312, 0.2407, 0.3401], ["C", "2i", 0.4356, 0.6691, 0.2231], ["H", "2i", 0.0059, 0.9893, 0.2079], ["H", "2i", 0.1478, 0.6142, 0.8185], ["H", "2i", 0.1601, 0.8634, 0.5398], ["H", "2i", 0.1655, 0.9718, 0.6704], ["H", "2i", 0.1438, 0.8182, 0.0195], ["H", "2i", 0.1455, 0.861, 0.9153], ["H", "2i", 0.2429, 0.399, 0.5571], ["H", "2i", 0.2462, 0.6632, 0.9551], ["H", "2i", 0.2275, 0.3042, 0.8672], ["H", "2i", 0.3098, 0.2887, 0.9722], ["H", "2i", 0.3897, 0.1379, 0.8972], ["H", "2i", 0.4291, 0.3352, 0.4635], ["H", "2i", 0.4018, 0.2532, 0.7627], ["H", "2i", 0.4023, 0.7022, 0.6589], ["O", "2i", 0.0794, 0.3707, 0.0585], ["O", "2i", 0.2509, 0.7525, 0.4172], ["O", "2i", 0.294, 0.0543, 0.1331], ["O", "2i", 0.3993, 0.8507, 0.7931], ["O", "2i", 0.4301, 0.1454, 0.6133], ["O", "2i", 0.4602, 0.5698, 0.0845], ["N", "2i", 0.0361, 0.4302, 0.6749], ["N", "2i", 0.4073, 0.1145, 0.1983]], "relaxed_in": "r²SCAN+rVV10", "before_relaxation": {"source": "a measured one from the Crystallography Open Database", "space_group": "P-1", "cell": {"a": 6.848, "b": 7.235, "c": 16.806, "alpha": 93.8, "beta": 96.78, "gamma": 105.32}, "sites": [["C", "2i", 0.0021, 0.0869, 0.3326], ["C", "2i", 0.0043, 0.215, 0.4712], ["C", "2i", 0.0129, 0.4614, 0.1934], ["C", "2i", 0.0399, 0.6592, 0.3952], ["C", "2i", 0.0802, 0.3197, 0.5414], ["C", "2i", 0.093, 0.5627, 0.2693], ["C", "2i", 0.0957, 0.0614, 0.2659], ["C", "2i", 0.1155, 0.1883, 0.4039], ["C", "2i", 0.131, 0.7523, 0.9576], ["C", "2i", 0.1379, 0.4596, 0.135], ["C", "2i", 0.3005, 0.6586, 0.2849], ["C", "2i", 0.3038, 0.1349, 0.2714], ["C", "2i", 0.3268, 0.2584, 0.4073], ["C", "2i", 0.3467, 0.564, 0.1505], ["C", "2i", 0.3568, 0.2969, 0.9084], ["C", "2i", 0.3853, 0.7568, 0.3643], ["C", "2i", 0.4217, 0.2335, 0.3412], ["C", "2i", 0.4265, 0.6582, 0.2252], ["H", "2i", 0.0184, 0.9948, 0.2176], ["H", "2i", 0.1267, 0.6055, 0.8178], ["H", "2i", 0.1361, 0.8491, 0.536], ["H", "2i", 0.14, 0.9649, 0.6702], ["H", "2i", 0.1532, 0.819, 0.0112], ["H", "2i", 0.1574, 0.8455, 0.9185], ["H", "2i", 0.2206, 0.384, 0.5503], ["H", "2i", 0.223, 0.6711, 0.9552], ["H", "2i", 0.2577, 0.3214, 0.8672], ["H", "2i", 0.3072, 0.3002, 0.96], ["H", "2i", 0.3764, 0.1711, 0.8951], ["H", "2i", 0.4057, 0.3239, 0.4556], ["H", "2i", 0.4334, 0.277, 0.7635], ["H", "2i", 0.436, 0.7173, 0.6563], ["O", "2i", 0.0763, 0.3646, 0.0602], ["O", "2i", 0.2447, 0.7485, 0.418], ["O", "2i", 0.2942, 0.0422, 0.1364], ["O", "2i", 0.4109, 0.8593, 0.7904], ["O", "2i", 0.4402, 0.1589, 0.6113], ["O", "2i", 0.4542, 0.5596, 0.0875], ["N", "2i", 0.0388, 0.433, 0.6739], ["N", "2i", 0.4029, 0.1055, 0.2008]]}}, "measured": ["Measured at 208 K: a = 6.848 Å, b = 7.235 Å, c = 16.806 Å, α = 93.80°, β = 96.78° and γ = 105.32° (Kovalevsky et al., Acta Crystallographica C, 2000; COD 2011365). The relaxed volume is 5.7% smaller. In the measured cell, the relaxed fractional coordinates put every atom but H within 0.15 Å of its measured place, and every H within 0.29 Å. A measured place of H is often rough, above all where it was found with X-rays, which hardly see H and put it too near the atom that it is bonded to."], "notes_on_the_results": {"notes": ["DFT reaches this structure both by itself and after a learned potential has taken the relaxation's first steps. No distortion of lower symmetry was looked for, except any that an order of spins or orbitals brings, so the crystal may be unstable against one.", "Its volume ends 6% smaller than in the measured structure from which it began. The calculation leaves out thermal and zero-point expansion.", "The strongest bonds, judged by their lengths, form separate C₁₈H₁₄O₆N₂ groups, and the shortest contact between those is H–O at 2.20 Å. Between atoms other than H it is C–O at 2.97 Å.", "No moments survive from a start with parallel spins.", "The band gap is direct, at the zone-boundary point k = (0.5, −0.5, 0). Here k is in the reciprocal axes of the conventional cell.", "In our tests on crystals of molecules, so narrow a gap in r²SCAN+rVV10 was typically 25 to 40% narrower than HSE06's, which may itself be too narrow."]}, "run_times": {"relaxation_and_ground_state": ["The learned potential PET-MAD, first guess at the structure, which DFT may not use (80 atoms): 62 s on 4 vCPUs (AMD EPYC).", "r²SCAN+rVV10 single point, 2 runs (80 atoms, spin-polarised): 30 s (12 k-points) and 36 s (16 k-points) on 16 vCPUs (Intel Xeon).", "r²SCAN+rVV10 relaxation, 5 runs (80 atoms): from 21 s (9 k-points, 2 steps) to 66 s (12 k-points, 16 steps) on 16 vCPUs (Intel Xeon), summing to 3.3 min.", "r²SCAN+rVV10 single point with band energies, 2 runs (80 atoms, 16 k-points): 21 s (bands at 38 k-points) and 49 s (bands at 74 k-points) on 16 vCPUs (Intel Xeon).", "Together these used 93 vCPU-minutes."]}}